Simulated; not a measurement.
{"formula": "HfTi3Fe2", "space_group": "P4/mmm", "property": "magnetic ground state among collinear orders", "method": {"name": "r²SCAN", "program": "dft", "known_error": "On metals of V to Ni other than oxides and halides in our tests, it told rightly whether a magnet has a net moment or is an antiferromagnet in 82 of 96, made strong magnets' net moments 14% too large on average, and gave moments to 13 of 22 that have no magnetic order. Its competing phases and elements may have used any of our builds. Put on one zero, their energies agreed within 0.13 meV per atom in nine of ten, but about one magnetic run in fifty ended in another state."}, "notes": ["The moments are spins alone, and a site's is that within a sphere whose radius is about 0.4 of its atom's shortest bond.", "A label such as Ti1 counts that element's sites, in the structure's order.", "The values with spin–orbit coupling rest on a further run, with no atom moved and the spins started along c. All the others leave it out.", "Moments that are too large can reverse the polarisation's sign, as they do in iron.", "r²SCAN puts the magnetic metals Cr, Fe and Co too low in energy beside many of their compounds, so one that has been made can seem unstable, most of all where that element is among its competing phases.", "In our tests r²SCAN made most magnetic metals' net moments too large, a few by over half. A weak moment can be several times too large, and even a large one may not be real."], "caution": "Some of these results are doubtful; see the notes after them.", "structure": {"cell": {"a": 3.041, "c": 9.98}, "sites": [["Hf", "1a", 0, 0, 0], ["Ti", "1d", 0.5, 0.5, 0.5], ["Ti", "2h", 0.5, 0.5, 0.2104], ["Fe", "2g", 0, 0, 0.3507]], "relaxed_in": "r²SCAN", "starting_structure": "a calculated one from the Alexandria database"}, "values": {"magnetic_order": "ferrimagnetic", "kind_of_order_is_decided_in_this_method": true, "net_moment_μB_per_formula_unit": 0.35, "magnetisation_T": 0.044, "site_moments_μB": {"Ti1": -0.76, "Ti2": -0.53, "Fe": 1.55}, "spin_polarisation_at_fermi_level_percent": -1, "with_spin_orbit": {"sizes_of_spin_moments_μB": {"Ti": {"from": 0.53, "to": 0.75}, "Fe": 1.54}, "net_spin_moment_μB_per_formula_unit": 0.32}, "without_it_on_the_same_k_points": {"sizes_of_spin_moments_μB": {"Ti": {"from": 0.53, "to": 0.75}, "Fe": 1.54}, "net_spin_moment_μB_per_formula_unit": 0.34}, "list_of_orders": [{"order": "the ground state's order (spins opposed in all of the Fe–Ti1 pairs at 2.62 Å, none of the Fe–Fe pairs at 2.98 Å, none at 3.04 Å and none at 7.00 Å)", "energy_meV_per_magnetic_atom": 0}, {"order": "spins opposed in all of the Fe–Ti1 pairs at 2.62 Å, none of the Fe–Fe pairs at 2.98 Å, none at 3.04 Å and all at 7.00 Å", "energy_meV_per_magnetic_atom": 17.6}, {"order": "spins opposed in all of the Fe–Fe pairs at 2.98 Å, none at 3.04 Å and all at 7.00 Å (no moment on Ti)", "energy_meV_per_magnetic_atom": 47}]}, "ground_state": {"method": "r²SCAN", "program": "dft", "energy_above_hull_meV_per_atom": 67}, "notes_on_the_results": {"notes": ["By their coarse meshes of k-points, the list's energies can be several meV off.", "The polarisation is averaged over about 0.1 eV, and is negative since it favours the minority spin.", "This is the lowest state found from 20 collinear starts. The list's distances and energies, per Fe, are from rougher runs with fewer k-points, on the structure relaxed from parallel spins. Some spins of a parallel start turned over by themselves, so there is no relaxed parallel state to compare with. The list leaves out further states, from +58 up."]}}